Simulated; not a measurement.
{"material": "amorphous SiO₂/largely crystalline HfO₂ with an oxide layer of 75% Eu and 25% Ga", "family": "dipole layers between amorphous silica and largely crystalline hafnia", "design": {"dopant": "Ga", "codopant": "Eu", "share": 75}, "added_cations_1e14_per_cm2": {"Eu": 5.44, "Ga": 1.81}, "method": "Learned potentials made this structure. NEP89 quenched the two films, and PET-MAD relaxed them, and then, with every mass set to 25 u, melted the middle of the stack at 5000 K, held it at 3200 K for 4.5 ps, cooled it to 1400 K in 9 ps and then to 100 K, and relaxed it. r²SCAN in VASP at 420 eV (PAW, Γ point, dipole correction) then relaxed it for up to 12 steps, towards 0.12 eV/Å. Atoms tagged 0 stayed where the potentials put them, and those tagged 2 moved as one body. A threshold shift is the vacuum step of a blank, which is the same stack with a layer of HfO₂, less this stack's. The learned potential is poor for open 4f shells, so it melted Y in place of Eu, and only the DFT relaxation tells the two apart. There Eu is trivalent, with its 4f electrons held in the core, so their levels are left out of the gap. Our DFT code has no PAW file of Eu, Gd or Yb with 4f in the core, so VASP calculated these cells. The undoped ones are our DFT code's.", "check_against_measurements": "This method missed its check: for six elements, differences between mean shifts were 0.32 V off, where 0.25 was allowed and predicting no change gives 0.44. That supports a large change's direction, and not its size. The other quantities are unchecked. No measured shift was compared for Eu. No measured shift was compared for Ga.", "limits": "There is no silicon channel, gate metal or fixed charge, and the layer was put at the interface by hand. The potentials have no explicit long-range electrostatics. PET-MAD's energies favour large dipoles more than r²SCAN's do, so it probably exaggerates differences between layers. The slab's free faces can set its gap. The melt's height is fixed by an assumed volume for each oxide, which the added thickness mostly repeats.", "note": "This is one small glass. Its step scatters from glass to glass by 0.6 to 1.2 V, depending on the layer, so only the mean of many is a prediction. A state's shares are of its weight inside VASP's PAW spheres, and another division would give other shares.", "zero_of_the_shifts": "The blank only adds HfO₂ to HfO₂, which should shift nothing, yet its vacuum step lies 0.26 ± 0.05 V from that of the stack with no layer, for an unknown cause. So the zero of these shifts is unsure by about that much, and those from the blank were mostly more negative than the measured ones.", "threshold_shift_of_all_cells_V": {"mean": -0.338, "standard_error": 0.074, "cells": 128, "mean_from_the_stack_with_no_layer": -0.073}, "r2SCAN": {"vacuum_step_hafnia_less_silica_eV": -1.619, "slab_gap_eV": 4.188, "highest_filled_state_shares": {"O": 0.79, "Si": 0.0, "Hf": 0.05, "Ga": 0.01, "Eu": 0.15}, "lowest_empty_state_shares": {"O": 0.14, "Si": 0.0, "Hf": 0.85, "Ga": 0.0, "Eu": 0.01}, "threshold_shift_V": 0.592, "largest_force_left_eV_per_angstrom": 0.484, "dopants": {"Eu": {"effective_coordination_number": 5.41, "oxygen_bond_angstrom": 2.306, "share_of_its_oxygens_on_Si": 0.38, "share_of_its_oxygens_on_Hf": 0.62}, "Ga": {"effective_coordination_number": 4.3, "oxygen_bond_angstrom": 1.892, "share_of_its_oxygens_on_Si": 0.44, "share_of_its_oxygens_on_Hf": 0.67}}, "Si_O_Si_bridges": 42, "oxygens_on_one_Si": 12, "O_O_bonds": 0}, "structure_from_the_learned_potentials": {"cell_angstrom": [10.5, 10.5, 29.0], "elements": "O Si O Si O O O O O O Si O Si O O O O Si O Si O O O Si O O Si O O O O Si Si Si O O Si O Si O O O O O O O Si Si Si O Si O Si Si O Si O O O O Si O Si Si O O O O O O Si O O Hf O O O O O O O Hf O O Hf O O Hf Hf Hf Hf O O O O O Hf O O O O O Hf O Hf Hf Hf O Hf O Hf Hf O O O Hf O Hf Hf O O O O Hf O O O O O O Hf O O Hf O O Hf O O Hf Hf O O O O Ga O Ga O O O Eu O Eu O Eu Eu O Eu O Eu O O O", "tags": "10001100010110110101101110011001111100011100111000100111100001000000010011211212221112221112221121211221212112211211211221221222211222112112221111111111111111111111", "positions_angstrom": [[1.133, 3.835, 9.672], [8.499, 0.38, 6.465], [6.005, 5.307, 8.057], [9.253, 5.872, 7.0], [7.182, 0.886, 13.756], [7.123, 3.53, 9.706], [2.183, 1.842, 8.246], [8.112, 10.235, 7.908], [0.698, 2.908, 6.325], [6.35, 8.977, 9.446], [9.8, 2.844, 7.172], [10.163, 5.866, 10.379], [1.009, 2.245, 9.337], [5.594, 0.103, 7.439], [3.38, 2.29, 11.355], [9.581, 7.894, 13.378], [1.512, 9.627, 7.914], [6.412, 7.908, 10.671], [10.091, 1.973, 8.509], [9.047, 6.925, 9.895], [4.588, 4.13, 10.03], [7.318, 10.379, 5.453], [6.64, 0.984, 9.802], [4.453, 3.478, 11.552], [7.156, 8.594, 12.014], [7.854, 5.862, 6.168], [1.434, 7.113, 6.151], [10.071, 7.592, 17.463], [2.811, 8.423, 9.876], [1.994, 0.681, 5.885], [9.397, 4.352, 7.539], [8.785, 8.723, 12.205], [0.73, 8.571, 18.144], [2.154, 1.459, 11.979], [2.432, 5.967, 10.483], [4.913, 7.323, 10.987], [5.011, 2.874, 6.25], [5.503, 6.865, 5.95], [4.252, 7.87, 5.958], [7.47, 6.7, 10.305], [2.666, 7.545, 12.477], [1.036, 1.457, 10.743], [9.069, 6.907, 8.263], [4.816, 9.271, 5.242], [9.418, 8.314, 10.731], [4.054, 4.554, 12.664], [7.006, 2.272, 10.726], [2.5, 8.381, 8.306], [2.096, 2.129, 6.641], [8.59, 2.023, 6.443], [3.254, 7.306, 10.977], [5.71, 4.23, 5.669], [5.738, 3.947, 8.933], [1.064, 5.088, 10.688], [8.36, 1.996, 11.573], [8.527, 1.212, 12.987], [1.007, 4.686, 12.267], [1.685, 7.072, 7.77], [0.053, 6.23, 6.032], [9.991, 10.393, 6.159], [1.025, 9.971, 6.384], [5.866, 2.686, 11.803], [6.66, 10.376, 8.62], [6.28, 5.552, 6.456], [3.852, 8.416, 7.424], [5.303, 1.534, 5.368], [3.381, 3.003, 6.216], [5.571, 2.79, 7.795], [1.128, 8.597, 5.556], [2.439, 10.438, 12.353], [5.718, 0.02, 5.816], [2.946, 6.941, 5.465], [2.941, 0.204, 18.064], [6.334, 1.331, 19.622], [6.355, 9.113, 21.938], [8.126, 2.434, 20.029], [1.047, 2.556, 19.494], [6.353, 3.866, 21.94], [8.166, 10.432, 19.9], [8.106, 3.54, 23.751], [8.105, 8.791, 23.751], [4.603, 4.98, 22.233], [0.542, 4.862, 14.805], [1.064, 5.304, 20.128], [9.93, 1.11, 19.621], [9.854, 9.114, 21.935], [1.112, 1.098, 23.698], [8.104, 10.229, 22.225], [1.172, 3.746, 17.902], [2.837, 1.418, 19.669], [8.139, 3.727, 18.563], [9.857, 1.14, 21.744], [4.606, 1.098, 23.697], [2.851, 3.867, 21.94], [4.399, 1.665, 15.442], [4.588, 10.443, 20.071], [4.605, 10.228, 22.226], [4.386, 7.749, 19.588], [1.102, 3.538, 23.758], [1.342, 10.41, 15.332], [9.875, 4.896, 18.07], [6.354, 6.39, 21.748], [2.854, 7.644, 23.33], [8.179, 5.115, 20.119], [2.854, 2.391, 23.325], [5.914, 6.213, 16.281], [9.854, 2.394, 23.326], [1.526, 7.561, 14.941], [4.476, 9.341, 18.291], [1.1, 8.791, 23.752], [1.104, 4.978, 22.233], [9.794, 6.362, 19.569], [4.559, 5.254, 19.972], [2.857, 1.144, 21.738], [6.032, 7.82, 17.693], [2.707, 6.496, 19.606], [4.6, 3.538, 23.754], [6.26, 6.677, 19.604], [2.755, 1.148, 16.226], [9.857, 3.863, 21.939], [8.097, 1.101, 23.695], [1.161, 0.138, 20.194], [1.11, 6.35, 23.702], [1.103, 10.23, 22.225], [0.889, 7.819, 19.613], [2.859, 6.394, 21.746], [2.853, 9.118, 21.943], [9.854, 6.39, 21.748], [8.106, 6.35, 23.704], [8.097, 7.568, 19.539], [4.66, 3.931, 18.265], [6.352, 1.14, 21.739], [4.605, 8.788, 23.751], [6.355, 7.642, 23.33], [6.427, 2.73, 18.072], [2.671, 5.21, 18.067], [9.854, 7.646, 23.327], [7.697, 6.26, 15.521], [3.076, 2.683, 17.892], [6.352, 2.393, 23.323], [8.106, 4.98, 22.231], [4.604, 6.347, 23.708], [9.45, 2.214, 17.857], [4.638, 2.478, 19.868], [6.553, 5.307, 18.177], [0.409, 3.455, 13.616], [2.3, 8.187, 17.673], [3.012, 8.114, 15.864], [9.313, 10.257, 12.621], [8.191, 10.279, 16.161], [1.154, 2.504, 16.322], [2.681, 5.724, 13.797], [10.417, 10.021, 18.061], [6.084, 0.386, 15.505], [4.175, 9.539, 16.148], [1.179, 9.159, 13.394], [8.044, 9.182, 17.997], [1.672, 2.199, 13.351], [9.826, 6.632, 15.268], [9.527, 2.126, 13.963], [9.975, 0.992, 15.996], [4.957, 4.509, 16.404], [6.119, 0.0, 17.996], [4.208, 6.835, 15.285]]}, "structure_after_r2SCAN": {"cell_angstrom": [10.5, 10.5, 29.0], "elements": "O Si O Si O O O O O O Si O Si O O O O Si O Si O O O Si O O Si O O O O Si Si Si O O Si O Si O O O O O O O Si Si Si O Si O Si Si O Si O O O O Si O Si Si O O O O O O Si O O Hf O O O O O O O Hf O O Hf O O Hf Hf Hf Hf O O O O O Hf O O O O O Hf O Hf Hf Hf O Hf O Hf Hf O O O Hf O Hf Hf O O O O Hf O O O O O O Hf O O Hf O O Hf O O Hf Hf O O O O Ga O Ga O O O Eu O Eu O Eu Eu O Eu O Eu O O O", "tags": "10001100010110110101101110011001111100011100111000100111100001000000010011211212221112221112221121211221212112211211211221221222211222112112221111111111111111111111", "positions_angstrom": [[1.068, 3.735, 9.753], [8.499, 0.38, 6.465], [6.005, 5.307, 8.057], [9.253, 5.872, 7.0], [7.306, 1.039, 13.517], [7.166, 3.548, 9.613], [2.183, 1.842, 8.246], [8.112, 10.235, 7.908], [0.698, 2.908, 6.325], [6.361, 8.925, 9.355], [9.8, 2.844, 7.172], [10.2, 5.866, 10.448], [1.007, 2.175, 9.343], [5.594, 0.103, 7.439], [3.536, 2.114, 11.274], [9.4, 7.747, 13.178], [1.512, 9.627, 7.914], [6.395, 7.83, 10.545], [10.091, 1.973, 8.509], [9.076, 6.882, 9.884], [4.588, 4.084, 10.016], [7.318, 10.379, 5.453], [6.544, 0.967, 9.79], [4.52, 3.376, 11.506], [7.039, 8.601, 11.893], [7.854, 5.862, 6.168], [1.434, 7.113, 6.151], [9.856, 7.331, 16.996], [2.774, 8.296, 9.886], [1.994, 0.681, 5.885], [9.397, 4.352, 7.539], [8.657, 8.676, 12.097], [0.47, 8.39, 17.672], [2.332, 1.243, 11.872], [2.427, 5.806, 10.427], [4.945, 7.15, 10.793], [5.011, 2.874, 6.25], [5.503, 6.865, 5.95], [4.252, 7.87, 5.958], [7.508, 6.644, 10.301], [2.804, 7.341, 12.395], [1.136, 1.314, 10.718], [9.069, 6.907, 8.263], [4.816, 9.271, 5.242], [9.406, 8.321, 10.65], [4.086, 4.42, 12.604], [7.05, 2.278, 10.594], [2.5, 8.381, 8.306], [2.096, 2.129, 6.641], [8.59, 2.023, 6.443], [3.309, 7.103, 10.894], [5.71, 4.23, 5.669], [5.738, 3.947, 8.933], [1.054, 4.986, 10.754], [8.495, 1.94, 11.222], [8.605, 1.22, 12.65], [0.989, 4.551, 12.335], [1.685, 7.072, 7.77], [0.053, 6.23, 6.032], [9.991, 10.393, 6.159], [1.025, 9.971, 6.384], [5.997, 2.715, 11.742], [6.66, 10.376, 8.62], [6.28, 5.552, 6.456], [3.852, 8.416, 7.424], [5.303, 1.534, 5.368], [3.381, 3.003, 6.216], [5.571, 2.79, 7.795], [1.128, 8.597, 5.556], [2.614, 10.223, 12.207], [5.718, 0.02, 5.816], [2.946, 6.941, 5.465], [2.706, 0.136, 17.407], [6.009, 1.115, 18.912], [6.042, 8.848, 21.188], [7.802, 2.199, 19.301], [0.628, 2.334, 18.625], [6.04, 3.601, 21.19], [7.837, 10.206, 19.269], [7.792, 3.275, 23.0], [7.792, 8.526, 23.001], [4.29, 4.715, 21.483], [0.684, 4.468, 14.968], [0.766, 5.025, 19.372], [9.597, 0.914, 18.887], [9.541, 8.849, 21.185], [0.798, 0.832, 22.948], [7.79, 9.964, 21.475], [0.902, 3.658, 17.006], [2.413, 1.327, 18.942], [7.835, 3.439, 17.796], [9.544, 0.874, 20.994], [4.292, 0.832, 22.947], [2.538, 3.602, 21.19], [4.343, 1.646, 15.04], [4.356, 10.189, 19.382], [4.292, 9.962, 21.476], [4.078, 7.51, 18.903], [0.789, 3.272, 23.008], [1.31, 9.915, 14.797], [9.509, 4.637, 17.288], [6.041, 6.125, 20.998], [2.54, 7.378, 22.58], [7.9, 4.798, 19.376], [2.54, 2.126, 22.575], [5.677, 6.145, 15.692], [9.541, 2.128, 22.576], [1.264, 7.216, 14.493], [4.171, 9.175, 17.661], [0.786, 8.526, 23.002], [0.791, 4.713, 21.483], [9.492, 6.054, 18.87], [4.243, 4.989, 19.203], [2.543, 0.879, 20.988], [5.776, 7.641, 17.132], [2.397, 6.296, 18.884], [4.287, 3.273, 23.004], [5.925, 6.419, 18.912], [2.611, 0.998, 15.491], [9.544, 3.598, 21.189], [7.784, 0.836, 22.945], [0.857, -0.073, 19.454], [0.797, 6.085, 22.952], [0.79, 9.965, 21.475], [0.617, 7.572, 19.087], [2.546, 6.128, 20.996], [2.539, 8.853, 21.193], [9.54, 6.124, 20.998], [7.793, 6.084, 22.954], [7.784, 7.229, 18.919], [4.408, 3.703, 17.496], [6.039, 0.875, 20.989], [4.292, 8.522, 23.001], [6.042, 7.376, 22.58], [6.095, 2.528, 17.328], [2.276, 5.18, 17.267], [9.541, 7.381, 22.577], [7.457, 6.099, 14.965], [2.735, 2.64, 17.165], [6.039, 2.127, 22.573], [7.793, 4.714, 21.48], [4.291, 6.082, 22.958], [8.932, 1.793, 17.084], [4.3, 2.238, 19.09], [6.231, 5.074, 17.441], [0.585, 3.172, 13.62], [2.03, 8.129, 17.153], [2.586, 8.259, 15.266], [9.267, 10.184, 12.467], [7.937, 9.678, 15.425], [0.843, 2.068, 15.712], [2.816, 5.403, 14.027], [10.094, 9.773, 17.443], [5.919, 0.178, 14.92], [3.899, 9.557, 15.547], [1.112, 8.758, 12.755], [7.75, 8.899, 17.414], [1.908, 1.942, 13.307], [9.66, 6.276, 14.917], [9.648, 2.052, 13.566], [9.721, 0.48, 15.336], [4.439, 4.564, 15.661], [5.851, -0.192, 17.314], [4.041, 7.03, 14.949]]}, "run_times": ["melt and quench of 2 cells with the learned potential PET-MAD, 64 runs (164 atoms): 2,820 to 4,438 s each on 4 vCPUs (AMD EPYC, Intel Xeon).", "r²SCAN relaxation in VASP, 128 runs (164 atoms): 998 to 4,667 s each on 16 vCPUs (AMD EPYC, Intel Xeon).", "HSE06 single point in VASP, 4 runs (164 atoms): 1,735 to 1,908 s each on 16 vCPUs (AMD EPYC, Intel Xeon)."]}